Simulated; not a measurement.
{"formula": "ZnS", "space_group": "P3m1", "property": "infrared spectrum", "method": {"name": "r²SCAN, from the harmonic vibrations at Γ and the Born charges", "program": "dft", "known_error": "In our tests of r²SCAN on 200 measured infrared and Raman lines of 41 crystals, half of the frequencies were within 1.6% and nine in ten within 7%, soft ones worst, but no intensity was compared with a measurement."}, "notes": ["By symmetry, the optical modes are 27A1 + 27E, seen in both Raman and infrared spectra.", "Only a few kinds of bond are examined in naming a mode's motion, so it may also stretch others.", "The lines are at their harmonic, transverse frequencies. Stability away from Γ wasn't calculated. Intensities are areas, averaged over directions and for a mole of the formula as it's written. A relative one has the largest as 100. Brackets give the direction of the field that is absorbed. Only the main shares of the kinetic energy are given.", "The remaining notes are on the crystal's structure and ground state.", "The gap in r²SCAN is typically 20 to 30% too narrow, by our tests."], "structure": {"cell": {"a": 3.809, "c": 43.621}, "sites": [["Zn", "1a", 0, 0, 0], ["Zn", "1a", 0, 0, 0.143], ["Zn", "1a", 0, 0, 0.286], ["Zn", "1a", 0, 0, 0.5715], ["Zn", "1a", 0, 0, 0.7145], ["Zn", "1b", "1/3", "2/3", 0.0714], ["Zn", "1b", "1/3", "2/3", 0.2145], ["Zn", "1b", "1/3", "2/3", 0.4288], ["Zn", "1b", "1/3", "2/3", 0.643], ["Zn", "1b", "1/3", "2/3", 0.8572], ["Zn", "1c", "2/3", "1/3", 0.3573], ["Zn", "1c", "2/3", "1/3", 0.5002], ["Zn", "1c", "2/3", "1/3", 0.7858], ["Zn", "1c", "2/3", "1/3", 0.9287], ["S", "1a", 0, 0, 0.0535], ["S", "1a", 0, 0, 0.1966], ["S", "1a", 0, 0, 0.3395], ["S", "1a", 0, 0, 0.625], ["S", "1a", 0, 0, 0.7679], ["S", "1b", "1/3", "2/3", 0.125], ["S", "1b", "1/3", "2/3", 0.2681], ["S", "1b", "1/3", "2/3", 0.4824], ["S", "1b", "1/3", "2/3", 0.6966], ["S", "1b", "1/3", "2/3", 0.9108], ["S", "1c", "2/3", "1/3", 0.4108], ["S", "1c", "2/3", "1/3", 0.5537], ["S", "1c", "2/3", "1/3", 0.8393], ["S", "1c", "2/3", "1/3", 0.9822]], "relaxed_in": "r²SCAN", "starting_structure": "a calculated one from the Materials Project"}, "values": {"infrared_active_lines": 54, "strongest_line_cm-1": 274, "its_intensity_km_per_mol": 331, "total_intensity_km_per_mol": 533, "highest_polar_longitudinal_frequency_cm-1": 343, "lines": [{"frequency_cm-1": 20, "symmetry": "E (⊥ c)", "relative_intensity": 0, "raman_active": true, "kinetic_energy": "Zn 68%, S 32%"}, {"frequency_cm-1": 20, "symmetry": "E (⊥ c)", "relative_intensity": 0, "raman_active": true, "kinetic_energy": "Zn 68%, S 32%"}, {"frequency_cm-1": 38, "symmetry": "E (⊥ c)", "relative_intensity": 0, "raman_active": true, "kinetic_energy": "Zn 69%, S 31%"}, {"frequency_cm-1": 38, "symmetry": "E (⊥ c)", "relative_intensity": 0, "raman_active": true, "kinetic_energy": "Zn 69%, S 31%"}, {"frequency_cm-1": 45, "symmetry": "A1 (∥ c)", "relative_intensity": 0, "raman_active": true, "kinetic_energy": "Zn 68%, S 32%"}, {"frequency_cm-1": 45, "symmetry": "A1 (∥ c)", "relative_intensity": 0, "raman_active": true, "kinetic_energy": "Zn 68%, S 32%"}, {"frequency_cm-1": 52, "symmetry": "E (⊥ c)", "relative_intensity": 0, "raman_active": true, "kinetic_energy": "Zn 71%, S 29%"}, {"frequency_cm-1": 52, "symmetry": "E (⊥ c)", "relative_intensity": 0, "raman_active": true, "kinetic_energy": "Zn 71%, S 29%"}, {"frequency_cm-1": 62, "symmetry": "E (⊥ c)", "relative_intensity": 0, "raman_active": true, "kinetic_energy": "Zn 73%, S 27%"}, {"frequency_cm-1": 62, "symmetry": "E (⊥ c)", "relative_intensity": 0, "raman_active": true, "kinetic_energy": "Zn 73%, S 27%"}, {"frequency_cm-1": 68, "symmetry": "E (⊥ c)", "relative_intensity": 0, "raman_active": true, "kinetic_energy": "Zn 74%, S 26%"}, {"frequency_cm-1": 68, "symmetry": "E (⊥ c)", "relative_intensity": 0, "raman_active": true, "kinetic_energy": "Zn 74%, S 26%"}, {"frequency_cm-1": 71, "symmetry": "E (⊥ c)", "relative_intensity": 0, "raman_active": true, "kinetic_energy": "Zn 75%, S 25%"}, {"frequency_cm-1": 71, "symmetry": "E (⊥ c)", "relative_intensity": 0, "raman_active": true, "kinetic_energy": "Zn 75%, S 25%"}, {"frequency_cm-1": 72, "symmetry": "E (⊥ c)", "relative_intensity": 0, "raman_active": true, "kinetic_energy": "Zn 76%, S 24%"}, {"frequency_cm-1": 88, "symmetry": "A1 (∥ c)", "relative_intensity": 0, "raman_active": true, "kinetic_energy": "Zn 71%, S 29%"}, {"frequency_cm-1": 88, "symmetry": "A1 (∥ c)", "relative_intensity": 0, "raman_active": true, "kinetic_energy": "Zn 71%, S 29%"}, {"frequency_cm-1": 126, "symmetry": "A1 (∥ c)", "relative_intensity": 0, "raman_active": true, "kinetic_energy": "Zn 76%, S 24%"}, {"frequency_cm-1": 126, "symmetry": "A1 (∥ c)", "relative_intensity": 0, "raman_active": true, "kinetic_energy": "Zn 76%, S 24%"}, {"frequency_cm-1": 156, "symmetry": "A1 (∥ c)", "relative_intensity": 0, "raman_active": true, "kinetic_energy": "Zn 83%, S 17%"}, {"frequency_cm-1": 157, "symmetry": "A1 (∥ c)", "relative_intensity": 0, "raman_active": true, "kinetic_energy": "Zn 83%, S 17%"}, {"frequency_cm-1": 178, "symmetry": "A1 (∥ c)", "relative_intensity": 0, "raman_active": true, "kinetic_energy": "Zn 90%"}, {"frequency_cm-1": 179, "symmetry": "A1 (∥ c)", "relative_intensity": 0, "raman_active": true, "kinetic_energy": "Zn 90%"}, {"frequency_cm-1": 192, "symmetry": "A1 (∥ c)", "relative_intensity": 0, "raman_active": true, "kinetic_energy": "Zn 95%"}, {"frequency_cm-1": 192, "symmetry": "A1 (∥ c)", "relative_intensity": 0, "raman_active": true, "kinetic_energy": "Zn 95%"}, {"frequency_cm-1": 196, "symmetry": "A1 (∥ c)", "relative_intensity": 0, "raman_active": true, "kinetic_energy": "Zn 97%"}, {"frequency_cm-1": 272, "symmetry": "A1 (∥ c)", "relative_intensity": 55, "raman_active": true, "kinetic_energy": "S 67%, Zn 33%", "motion": "stretches Zn–S"}, {"frequency_cm-1": 274, "symmetry": "E (⊥ c)", "relative_intensity": 100, "raman_active": true, "kinetic_energy": "S 67%, Zn 33%", "motion": "stretches Zn–S"}, {"frequency_cm-1": 274, "symmetry": "E (⊥ c)", "relative_intensity": 0, "raman_active": true, "kinetic_energy": "S 68%, Zn 32%", "motion": "stretches Zn–S"}, {"frequency_cm-1": 275, "symmetry": "E (⊥ c)", "relative_intensity": 4, "raman_active": true, "kinetic_energy": "S 68%, Zn 32%", "motion": "stretches Zn–S"}, {"frequency_cm-1": 275, "symmetry": "E (⊥ c)", "relative_intensity": 0, "raman_active": true, "kinetic_energy": "S 69%, Zn 31%", "motion": "stretches Zn–S"}, {"frequency_cm-1": 276, "symmetry": "E (⊥ c)", "relative_intensity": 0, "raman_active": true, "kinetic_energy": "S 70%, Zn 30%", "motion": "stretches Zn–S"}, {"frequency_cm-1": 278, "symmetry": "E (⊥ c)", "relative_intensity": 0, "raman_active": true, "kinetic_energy": "S 71%, Zn 29%", "motion": "stretches Zn–S"}, {"frequency_cm-1": 278, "symmetry": "E (⊥ c)", "relative_intensity": 0, "raman_active": true, "kinetic_energy": "S 71%, Zn 29%", "motion": "stretches Zn–S"}, {"frequency_cm-1": 280, "symmetry": "E (⊥ c)", "relative_intensity": 0, "raman_active": true, "kinetic_energy": "S 73%, Zn 27%", "motion": "stretches Zn–S"}, {"frequency_cm-1": 280, "symmetry": "E (⊥ c)", "relative_intensity": 0, "raman_active": true, "kinetic_energy": "S 73%, Zn 27%", "motion": "stretches Zn–S"}, {"frequency_cm-1": 281, "symmetry": "E (⊥ c)", "relative_intensity": 0, "raman_active": true, "kinetic_energy": "S 74%, Zn 26%", "motion": "stretches Zn–S"}, {"frequency_cm-1": 286, "symmetry": "E (⊥ c)", "relative_intensity": 0, "raman_active": true, "kinetic_energy": "S 74%, Zn 26%", "motion": "stretches Zn–S"}, {"frequency_cm-1": 286, "symmetry": "E (⊥ c)", "relative_intensity": 0, "raman_active": true, "kinetic_energy": "S 75%, Zn 25%", "motion": "stretches Zn–S"}, {"frequency_cm-1": 286, "symmetry": "E (⊥ c)", "relative_intensity": 0, "raman_active": true, "kinetic_energy": "S 75%, Zn 25%", "motion": "stretches Zn–S"}, {"frequency_cm-1": 287, "symmetry": "E (⊥ c)", "relative_intensity": 0, "raman_active": true, "kinetic_energy": "S 75%, Zn 25%", "motion": "stretches Zn–S"}, {"frequency_cm-1": 338, "symmetry": "A1 (∥ c)", "relative_intensity": 0, "raman_active": true, "kinetic_energy": "S 93%", "motion": "stretches Zn–S"}, {"frequency_cm-1": 338, "symmetry": "A1 (∥ c)", "relative_intensity": 0, "raman_active": true, "kinetic_energy": "S 94%", "motion": "stretches Zn–S"}, {"frequency_cm-1": 338, "symmetry": "A1 (∥ c)", "relative_intensity": 0, "raman_active": true, "kinetic_energy": "S 90%", "motion": "stretches Zn–S"}, {"frequency_cm-1": 338, "symmetry": "A1 (∥ c)", "relative_intensity": 0, "raman_active": true, "kinetic_energy": "S 92%", "motion": "stretches Zn–S"}, {"frequency_cm-1": 339, "symmetry": "A1 (∥ c)", "relative_intensity": 0, "raman_active": true, "kinetic_energy": "S 90%", "motion": "stretches Zn–S"}, {"frequency_cm-1": 339, "symmetry": "A1 (∥ c)", "relative_intensity": 0, "raman_active": true, "kinetic_energy": "S 84%, Zn 16%", "motion": "stretches Zn–S"}, {"frequency_cm-1": 339, "symmetry": "A1 (∥ c)", "relative_intensity": 0, "raman_active": true, "kinetic_energy": "S 87%", "motion": "stretches Zn–S"}, {"frequency_cm-1": 340, "symmetry": "A1 (∥ c)", "relative_intensity": 0, "raman_active": true, "kinetic_energy": "S 77%, Zn 23%", "motion": "stretches Zn–S"}, {"frequency_cm-1": 340, "symmetry": "A1 (∥ c)", "relative_intensity": 0, "raman_active": true, "kinetic_energy": "S 77%, Zn 23%", "motion": "stretches Zn–S"}, {"frequency_cm-1": 341, "symmetry": "A1 (∥ c)", "relative_intensity": 0, "raman_active": true, "kinetic_energy": "S 72%, Zn 28%", "motion": "stretches Zn–S"}, {"frequency_cm-1": 342, "symmetry": "A1 (∥ c)", "relative_intensity": 0, "raman_active": true, "kinetic_energy": "S 72%, Zn 28%", "motion": "stretches Zn–S"}, {"frequency_cm-1": 342, "symmetry": "A1 (∥ c)", "relative_intensity": 0, "raman_active": true, "kinetic_energy": "S 69%, Zn 31%", "motion": "stretches Zn–S"}, {"frequency_cm-1": 342, "symmetry": "A1 (∥ c)", "relative_intensity": 0, "raman_active": true, "kinetic_energy": "S 69%, Zn 31%", "motion": "stretches Zn–S"}]}, "measured": ["Measured on ZnS (zincblende, F-43m): zone-centre LO phonon 352 cm⁻¹ (298 K).", "Measured on ZnS (sphalerite, F-43m): zone-centre LO phonon 350 cm⁻¹ (298 K, natural grains in sulfide ore, Raman).", "Measured on ZnS (phase not stated): zone-centre LO phonon 351 cm⁻¹ (Raman scattering)."], "ground_state": {"method": "r²SCAN", "program": "dft", "energy_above_hull_meV_per_atom": 0, "magnetic_order": "none"}, "notes_on_the_results": {"notes": ["The Born charges, as means over directions and each element's atoms, are 1.98 for Zn and −1.98 for S."]}, "run_times": {"this_property": ["r²SCAN DFPT Γ-point phonons, permittivity and Born charges with their ground state (28 atoms, 49 k-points, further k-points of its own for the field's response): 8.5 min on 16 vCPUs (Intel Xeon)."]}}